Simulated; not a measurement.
{"formula": "WMo2Te4Se2", "space_group": "P3m1", "property": "spin–orbit splittings at the band edges", "method": {"name": "r²SCAN with spin–orbit coupling", "program": "dft", "known_error": "In our tests on 11 semiconductors with no atom heavier than tellurium, r²SCAN's split-off energies were typically 5% under the measured ones (in Carrier and Wei, arXiv:cond-mat/0403409), while its gaps are usually too narrow, and its spin splittings have had only one test against measurement (Sakano et al., arXiv:1205.3005)."}, "notes": ["The bands, and so the gap, were made self-consistent with spin–orbit coupling, with no atom moved.", "The remaining notes are on the crystal's structure and ground state.", "With spin–orbit coupling a gap in r²SCAN+rVV10 is usually too narrow, so it needn't be nearer the real one than the gap without."], "caution": "The crystal's structure or ground state is in some doubt; see the notes after the results.", "structure": {"cell": {"a": 3.457, "c": 21.421}, "sites": [["W", "1a", 0, 0, 0], ["Mo", "1a", 0, 0, 0.348], ["Mo", "1b", "1/3", "2/3", 0.6647], ["Te", "1a", 0, 0, 0.5794], ["Te", "1a", 0, 0, 0.7499], ["Te", "1b", "1/3", "2/3", 0.0855], ["Te", "1b", "1/3", "2/3", 0.9144], ["Se", "1b", "1/3", "2/3", 0.2728], ["Se", "1b", "1/3", "2/3", 0.4232]], "relaxed_in": "r²SCAN+rVV10", "starting_structure": "a calculated one from the Alexandria database"}, "values": {"r²SCAN_gap_without_the_coupling_eV": 0.24, "r²SCAN_gap_with_the_coupling_eV": 0.0}, "ground_state": {"method": "r²SCAN+rVV10", "program": "dft", "energy_above_hull_meV_per_atom": 65, "magnetic_order": "none"}, "notes_on_the_results": {"notes": ["With the coupling any gap is under 0.05 eV in this functional, so there are no band edges to tell of.", "HSE06 with the coupling keeps a gap, of 0.13 eV.", "The remaining notes are on the crystal's structure and ground state.", "Another structure of this formula, one from the Materials Project in space group P3m1 too but with its atoms arranged differently, lies 24 meV per atom below the crystal.", "In r²SCAN+rVV10, a gap as narrow as this crystal's is often half the real one, or less."]}, "run_times": {"this_property": ["r²SCAN single point, 2 runs (9 atoms): 12 s (98 k-points) and 18 s (225 k-points) on 4 vCPUs (Intel Xeon).", "r²SCAN single point with band energies, 2 runs (9 atoms, 144 k-points): 19 s (bands at 10 k-points) and 42 s (bands at 78 k-points) on 4 vCPUs (Intel Xeon).", "r²SCAN+SOC single point with band energies (9 atoms, 144 k-points, with a search for the band edges over many further k-points): 68 s on 16 vCPUs (Intel Xeon).", "Together these used 24 vCPU-minutes."]}}